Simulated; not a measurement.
{"formula": "Ca2AsPO7", "space_group": "Cm", "property": "infrared spectrum", "method": {"name": "r²SCAN, from the harmonic vibrations at Γ and the Born charges", "program": "dft", "known_error": "In our tests of r²SCAN on 200 measured infrared and Raman lines of 41 crystals, half of the frequencies were within 1.6% and nine in ten within 7%, soft ones worst, but no intensity was compared with a measurement."}, "notes": ["By symmetry, the optical modes are 17A′ + 13A″, seen in both Raman and infrared spectra.", "Only a few kinds of bond are examined in naming a mode's motion, so it may also stretch others.", "The lines are at their harmonic, transverse frequencies. Stability away from Γ wasn't calculated. Intensities are areas, averaged over directions and for a mole of the formula as it's written. A relative one has the largest as 100. Brackets give the direction of the field that is absorbed. Only the main shares of the kinetic energy are given.", "The remaining notes are on the crystal's structure and ground state.", "The gap in r²SCAN is typically 20 to 30% too narrow, by our tests."], "caution": "Some of these results are doubtful; see the notes after them.", "values": {"infrared_active_lines": 30, "strongest_line_cm-1": 1072, "its_intensity_km_per_mol": 902, "total_intensity_km_per_mol": 7621, "highest_polar_longitudinal_frequency_cm-1": 1139, "lines": [{"frequency_cm-1": 74, "symmetry": "A″ (∥ b)", "relative_intensity": 3, "raman_active": true, "kinetic_energy": "O 90%", "motion": "bends AsPO₇ groups"}, {"frequency_cm-1": 110, "symmetry": "A′ (⊥ b)", "relative_intensity": 2, "raman_active": true, "kinetic_energy": "O 93%", "motion": "bends AsPO₇ groups"}, {"frequency_cm-1": 127, "symmetry": "A″ (∥ b)", "relative_intensity": 0, "raman_active": true, "kinetic_energy": "Ca 66%, O 21%"}, {"frequency_cm-1": 159, "symmetry": "A′ (⊥ b)", "relative_intensity": 0, "raman_active": true, "kinetic_energy": "O 44%, Ca 26%, As 19%", "motion": "turns AsPO₇ groups"}, {"frequency_cm-1": 166, "symmetry": "A″ (∥ b)", "relative_intensity": 0, "raman_active": true, "kinetic_energy": "O 68%", "motion": "turns AsPO₇ groups"}, {"frequency_cm-1": 179, "symmetry": "A″ (∥ b)", "relative_intensity": 4, "raman_active": true, "kinetic_energy": "O 90%", "motion": "bends AsPO₇ groups"}, {"frequency_cm-1": 210, "symmetry": "A′ (⊥ b)", "relative_intensity": 46, "raman_active": true, "kinetic_energy": "Ca 68%, O 23%"}, {"frequency_cm-1": 215, "symmetry": "A″ (∥ b)", "relative_intensity": 0, "raman_active": true, "kinetic_energy": "Ca 56%, O 37%"}, {"frequency_cm-1": 242, "symmetry": "A′ (⊥ b)", "relative_intensity": 32, "raman_active": true, "kinetic_energy": "Ca 52%, O 30%"}, {"frequency_cm-1": 270, "symmetry": "A″ (∥ b)", "relative_intensity": 29, "raman_active": true, "kinetic_energy": "Ca 49%, O 43%"}, {"frequency_cm-1": 271, "symmetry": "A′ (⊥ b)", "relative_intensity": 6, "raman_active": true, "kinetic_energy": "Ca 60%, O 34%"}, {"frequency_cm-1": 304, "symmetry": "A′ (⊥ b)", "relative_intensity": 31, "raman_active": true, "kinetic_energy": "O 63%, As 28%", "motion": "bends AsPO₇ groups"}, {"frequency_cm-1": 326, "symmetry": "A″ (∥ b)", "relative_intensity": 10, "raman_active": true, "kinetic_energy": "Ca 60%, O 27%"}, {"frequency_cm-1": 328, "symmetry": "A′ (⊥ b)", "relative_intensity": 7, "raman_active": true, "kinetic_energy": "O 71%", "motion": "bends AsPO₇ groups"}, {"frequency_cm-1": 345, "symmetry": "A′ (⊥ b)", "relative_intensity": 14, "raman_active": true, "kinetic_energy": "O 66%, As 27%", "motion": "bends AsPO₇ groups"}, {"frequency_cm-1": 358, "symmetry": "A″ (∥ b)", "relative_intensity": 4, "raman_active": true, "kinetic_energy": "O 94%", "motion": "bends AsPO₇ groups"}, {"frequency_cm-1": 395, "symmetry": "A′ (⊥ b)", "relative_intensity": 33, "raman_active": true, "kinetic_energy": "O 84%", "motion": "bends AsPO₇ groups"}, {"frequency_cm-1": 413, "symmetry": "A″ (∥ b)", "relative_intensity": 19, "raman_active": true, "kinetic_energy": "O 85%", "motion": "bends AsPO₇ groups"}, {"frequency_cm-1": 431, "symmetry": "A′ (⊥ b)", "relative_intensity": 51, "raman_active": true, "kinetic_energy": "O 90%", "motion": "bends AsPO₇ groups"}, {"frequency_cm-1": 443, "symmetry": "A″ (∥ b)", "relative_intensity": 2, "raman_active": true, "kinetic_energy": "O 96%", "motion": "bends AsPO₇ groups"}, {"frequency_cm-1": 520, "symmetry": "A′ (⊥ b)", "relative_intensity": 4, "raman_active": true, "kinetic_energy": "O 70%, P 28%", "motion": "bends AsPO₇ groups"}, {"frequency_cm-1": 541, "symmetry": "A″ (∥ b)", "relative_intensity": 9, "raman_active": true, "kinetic_energy": "O 76%, P 22%", "motion": "bends AsPO₇ groups"}, {"frequency_cm-1": 623, "symmetry": "A′ (⊥ b)", "relative_intensity": 15, "raman_active": true, "kinetic_energy": "O 47%, P 46%"}, {"frequency_cm-1": 840, "symmetry": "A′ (⊥ b)", "relative_intensity": 74, "raman_active": true, "kinetic_energy": "O 93%", "motion": "stretches As–O symmetrically"}, {"frequency_cm-1": 871, "symmetry": "A″ (∥ b)", "relative_intensity": 75, "raman_active": true, "kinetic_energy": "O 79%, As 21%", "motion": "stretches As–O antisymmetrically"}, {"frequency_cm-1": 884, "symmetry": "A′ (⊥ b)", "relative_intensity": 78, "raman_active": true, "kinetic_energy": "O 81%, As 18%", "motion": "stretches As–O antisymmetrically"}, {"frequency_cm-1": 967, "symmetry": "A′ (⊥ b)", "relative_intensity": 87, "raman_active": true, "kinetic_energy": "O 81%, P 19%", "motion": "stretches P–O"}, {"frequency_cm-1": 1004, "symmetry": "A′ (⊥ b)", "relative_intensity": 16, "raman_active": true, "kinetic_energy": "O 98%", "motion": "stretches P–O symmetrically"}, {"frequency_cm-1": 1068, "symmetry": "A″ (∥ b)", "relative_intensity": 91, "raman_active": true, "kinetic_energy": "O 56%, P 44%", "motion": "stretches P–O antisymmetrically"}, {"frequency_cm-1": 1072, "symmetry": "A′ (⊥ b)", "relative_intensity": 100, "raman_active": true, "kinetic_energy": "O 57%, P 42%", "motion": "stretches P–O antisymmetrically"}]}, "structure": {"cell": {"a": 6.946, "b": 9.217, "c": 4.781, "beta": 100.84}, "sites": [["Ca", "4b", 0, 0.1928, 0], ["As", "2a", 0.2847, 0, 0.5874], ["P", "2a", 0.7253, 0, 0.4142], ["O", "2a", 0.148, 0, 0.2635], ["O", "2a", 0.5294, 0, 0.5433], ["O", "2a", 0.8857, 0, 0.6808], ["O", "4b", 0.2276, 0.363, 0.2344], ["O", "4b", 0.2668, 0.1523, 0.7683]], "relaxed_in": "r²SCAN", "starting_structure": "a calculated one from the Open Quantum Materials Database"}, "ground_state": {"method": "r²SCAN", "program": "dft", "energy_above_hull_meV_per_atom": 25, "magnetic_order": "none"}, "notes_on_the_results": {"notes": ["The second strongest line, at 1068 cm⁻¹, is 91% as strong as the strongest, so a small error could make them change places.", "The Born charges, as means over directions and each element's atoms, are 2.48 for Ca, 3.70 for As, 3.77 for P and −1.77 for O. A line's dipole needn't follow from the mean Born charges, since their principal values run from −4.13 to −0.94 for O."]}, "run_times": {"this_property": ["r²SCAN DFPT Γ-point phonons, permittivity and Born charges with their ground state (11 atoms, 75 k-points, further k-points of its own for the field's response): 23 s on 16 vCPUs (AMD EPYC)."]}}